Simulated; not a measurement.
{"formula": "MgWF6", "space_group": "R-3", "property": "band gap", "method": {"name": "HSE06, without phonons or spin–orbit coupling", "program": "dft", "known_error": "In our one test on a magnet of a 4d or 5d metal HSE06's gap was about 2 eV wider than the measured one, and in 44 magnetic insulators of 3d metals it missed by 0.7 eV on average."}, "notes": ["Those differ slightly, which adds to the error of any difference between the runs, and can by itself fail a check.", "The least direct gap is taken within one spin.", "Spin–orbit coupling, which is left out, may change this gap.", "An atomic sphere holds only a third to three quarters of a 4d or 5d ion's spin.", "Coordinates of k are in the reciprocal axes of the conventional cell.", "The remaining notes are on the crystal's structure and ground state.", "The gap in r²SCAN+U may be too narrow, but a U on Mo or W can also open a gap in a crystal that is really a metal.", "The magnetic orders were compared without spin–orbit coupling, which is strong on W, and can change which is lowest.", "r²SCAN+U can choose the wrong magnetic order, or give one to a crystal that really has none."], "caution": "The crystal's structure or ground state is in some doubt; see the notes after the results.", "values": {"band_gap_eV": 2.11, "gap_type": "indirect", "valence_top_at": "zone-boundary point k = (0, 0, 1.5)", "conduction_bottom_at": "zone-boundary point k = (0.5, 0, 0.5)", "least_direct_gap_eV": 2.18, "least_direct_gap_at": "zone-boundary point k = (0.5, 0, 0.5)", "band_gap_with_spin_orbit_eV": null, "sizes_of_the_largest_moments_within_atomic_spheres_μB": {"W": 0.96}}, "structure": {"cell": {"a": 5.142, "c": 14.021}, "sites": [["Mg", "3a", 0, 0, 0], ["W", "3b", 0, 0, 0.5], ["F", "18f", 0.003, 0.3874, 0.2512]], "relaxed_in": "r²SCAN+U (U = 3 eV on W)", "starting_structure": "a calculated one from the Materials Project"}, "ground_state": {"method": "r²SCAN+U", "program": "dft", "energy_above_hull_meV_per_atom": 0, "band_gap_eV": 2.34, "band_gap_with_spin_orbit_eV": 2.25, "magnetic_order": "ferromagnetic", "kind_of_order_is_decided_in_this_method": false}, "notes_on_the_results": {"notes": ["Both edges belong to the majority spin.", "HSE06 with spin–orbit coupling isn't set up here for magnets. The change that the coupling makes in r²SCAN+U would leave a gap of 2.02 eV, but what it does to this partly filled shell there needn't hold in HSE06.", "The remaining notes are on the crystal's structure and ground state.", "The magnetic order is undecided, since the lowest states are too close to rank with confidence."]}, "run_times": {"this_property": ["HSE06 single point with band energies (8 atoms, 4×4×4 k-mesh, bands at 2 k-points, spin-polarised): 21 s on 16 vCPUs (Intel Xeon).", "PBEsol+U single point, 2 runs (8 atoms, 25 k-points, spin-polarised): 5 s each on 4 vCPUs (AMD EPYC).", "PBEsol+U search for the lowest filling of the orbitals (8 atoms, 25 k-points, spin-polarised, light settings): 8 s on 4 vCPUs (AMD EPYC).", "HSE06 single point with band energies (8 atoms, 4×4×4 k-mesh, bands at 2 k-points, spin-polarised): 23 s on 16 vCPUs (AMD EPYC).", "Together these used 13 vCPU-minutes."]}}